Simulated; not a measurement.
{"step": "Al(CH2CHCH2)Cl* → Al(CH2CHCH2)* + Cl*", "face": "NiAl(100)", "about": "Part of a network of reactions for the thermal atomic layer deposition of NiAl on itself. The slab was cut from the crystal at rev-vdW-DF2's lattice (a = 2.881 Å), and is 8.6 Å thick, with its lowest 57% of atoms held and Al outermost. In rev-vdW-DF2 its surface energy is 26% above that of the lowest face that was tried, (110), at chemical potentials midway between those of the film's equilibria with its two neighbouring solids. In rev-vdW-DF2's tests of this slab with Cl, CO and an adatom, a finer k-mesh than the energies' moved an energy of adsorption by up to 0.02 eV (1.4%), a wider cell (where the site was the same) by 0.007 eV (0.4%), and more held layers by 0.03 eV (1.9%), where the percentages are of those energies' mean size.", "method": "Plane-wave PAW DFT in our DFT code. rev-vdW-DF2 made the structures and vibrations, from starts that learned potentials proposed, and r²SCAN+rVV10, optB88-vdW and RPBE are single points on those structures. optB88-vdW is close kin to rev-vdW-DF2, so their agreement shows little, and RPBE has no dispersion, so it binds large fragments too weakly. A star marks what is adsorbed. Each fragment is alone in its cell on a clean face, where a film that grows is crowded and rough. Energies are electronic, with no zero-point energy unless they say so. The slab is Al48Ni36, with its lowest 48 atoms held, in a cell of 1.00 nm² by 25 Å, with a dipole correction. Its k-mesh is 2×2 shifted for structures and 3×3 shifted for energies, which are extrapolated from a Gaussian smearing of 0.2 eV. Each energy had a search for lower electronic states. rev-vdW-DF2's also tested for a magnet, and the other methods have spin only where it found one. Wavenumbers are with the slab held still, so by the reduced mass the stretch of a bond to one of its atoms is too low, by up to about half where that atom is much the lighter. Reactants and products are each at their lowest found, and apart, from runs that aren't among those timed here. Atoms count as bonded within 1.22 times the sum of their covalent radii plus 0.1 Å, and hollows of different stacking aren't told apart.", "search": "The learned potential PET-MAD began 18 scans and 40 guesses with the bonds half made, and refined the lowest, which it also tried at 24 other places. Another learned potential climbed from 32 copies of the lowest tops. DFT tried 3 of the lowest paths, and a lower one may exist. Moves between sites and conformers are taken to be faster than the step. One calculator jumped between all these structures, which is the likely cause of any warning on its trajectory's energy.", "known_errors": ["Against 15 barriers of small molecules on Ru, Rh, Ir and NiAl, derived from measurements (three are those of functionals that match molecular beams, one of them RPBE), the mean absolute error was 0.41 eV (46% of the mean size) in rev-vdW-DF2, 0.50 (55%) in r²SCAN+rVV10, 0.35 (39%) in optB88-vdW and 0.16 (18%) in RPBE. On average rev-vdW-DF2 put the 7 from the gas 0.56 eV (77%) too low, the 5 splittings on the surface 0.29 eV (31%) too low and the 3 recombinations 0.28 eV (22%) too high. In rev-vdW-DF2, 29 differences between them of over 0.2 eV (0.87 on average) were 58% off, and 86% had the right sign. So rev-vdW-DF2 missed our pass mark (0.2 eV and 25%, with differences under 50% off and 85% right in sign). RPBE met it. Trends between faces are barely tested. No measured case had a halogen, a precursor or a large ligand, or was on Mo or a silicide.", "In all 26 whole reactions that were checked against tabulated enthalpies (of metal halides, carbonyls and RuO₄), all four methods put the way from the gaseous precursor to the film too far uphill, by a mean 1.6 to 1.9 eV a molecule (47% to 57% of the mean size). Their spread doesn't show this error, and how it's shared among the steps is unknown.", "A random 162 steps were searched again on PET-MAD alone, about three times as hard and from another seed. In rev-vdW-DF2 its top was over 0.1 eV lower (about 14% of a typical barrier) in 24, and that much higher in 11. Only 10 of the lower ones were converged saddles that lead to the products, and those were at most 0.5 eV lower.", "As a test of the program alone, VASP made r²SCAN+rVV10 single points on the same structures for 1099 steps of smaller fragments without spin. Its barriers differed from our DFT code's by a mean 0.004 eV (0.6% of their mean size), and by at most 0.03."], "outcome": "The top is a saddle that was converged on DFT's forces, with a negative curvature along its mode. DFT relaxations from its two sides gave the structures before and after it. Those could stop at 0.05 eV/Å, so either may be a shelf and no true minimum.", "top_above_the_reactants_eV": {"rev-vdW-DF2": 0.27, "r²SCAN+rVV10": 0.35, "optB88-vdW": 0.28, "RPBE": 0.36, "range": "0.09 eV, 29% of their mean size (0.08 eV without RPBE)"}, "reaction_energy_eV": {"rev-vdW-DF2": -0.22, "r²SCAN+rVV10": -0.24, "optB88-vdW": -0.19, "RPBE": 0.03, "range": "0.27 eV, 159% of their mean size (0.05 eV without RPBE)", "signs": "too near zero to tell"}, "rates": {"about": "By transition-state theory, at kT/h over the highest in free energy of the top and the two sides, with no tunnelling, diffusion or count of equivalent paths. Where two fragments meet, a constant is per site, and is to be multiplied by both coverages. The adsorbate's atoms vibrate harmonically on a rigid slab, with imaginary modes and those under 50 cm⁻¹ raised to that, which understates the entropy of what is loosely bound.", "°C": [200, 300, 400], "forward": {"rev-vdW-DF2_zero_point_change_to_the_top_eV": -0.01, "rev-vdW-DF2_prefactor_over_the_top_at_300_°C_per_s": "2.6e+12", "log10_rate_constant_per_s": {"rev-vdW-DF2": [9.6, 10.1, 10.5], "r²SCAN+rVV10": [8.7, 9.4, 9.9], "optB88-vdW": [9.5, 10.0, 10.4], "RPBE": [8.7, 9.4, 9.8], "range": [0.9, 0.7, 0.7], "range_without_RPBE": [0.9, 0.7, 0.6]}}, "backward": {"rev-vdW-DF2_zero_point_change_to_the_top_eV": 0.01, "rev-vdW-DF2_prefactor_over_the_top_at_300_°C_per_s": "6.8e+12", "log10_rate_constant_per_s": {"rev-vdW-DF2": [7.5, 8.5, 9.1], "r²SCAN+rVV10": [6.3, 7.5, 8.3], "optB88-vdW": [7.7, 8.6, 9.2], "RPBE": [9.2, 9.8, 10.3], "range": [2.9, 2.3, 2.0], "range_without_RPBE": [1.4, 1.1, 0.9]}}}, "in_rev-vdW-DF2": {"apart": {"Al(CH2CHCH2)Cl*": "Al to 4 Al; C to 1 Al (×3)", "Al(CH2CHCH2)*": "Al to 4 Al; C to 1 Al (×3)", "Cl*": "Cl to 2 Al"}, "along_the_path": {"before": {"eV_against_the_top_on_the_structures_mesh": -0.18, "parting_Al1–Cl10_Å": 2.42, "bonded": "Al to 4 Al; C to 1 Al (×2); Cl to 1 Al"}, "top": {"eV_against_the_top_on_the_structures_mesh": 0.0, "parting_Al1–Cl10_Å": 3.11, "bonded": "Al to 4 Al; C to 1 Al (×2); Cl to 2 Al"}, "after": {"eV_against_the_top_on_the_structures_mesh": -0.31, "parting_Al1–Cl10_Å": 4.4, "bonded": "Al to 4 Al; C to 1 Al (×2); Cl to 1 Al"}}, "at_the_top": {"bonds_to_the_slab_Å": {"Al1–Al(s)": [2.67, 2.68, 2.75, 2.96], "C5–Al(s)": [2.16], "C7–Al(s)": [2.03], "Cl10–Al(s)": [2.31, 2.84]}, "own_bonds_Å": {"Al1–C2": 1.96, "Al1–C5": 2.37, "C2–C5": 1.54, "C5–C7": 1.54}, "bader_charge_e": -1.89, "bader_charges_e": {"Al1": 0.92, "C2": -0.62, "C5": -0.68, "C7": -0.63, "Cl10": -0.86}, "work_function_eV": {"clean": 4.22, "with_it": 4.33}, "largest_move_of_a_slab_atom_Å": 0.18, "wavenumbers_cm-1": "76i 88 99 136 144 146 211 234 242 315 373 528 585 594 616 812 902 945 988 1008 1059 1150 1225 1357 1379 2830 2884 2924 2983 3048", "structure_Å": "Al1 0.00 0.00 1.93; C2 1.36 0.34 3.31; H3 1.20 1.21 3.97; H4 1.64 -0.54 3.90; C5 2.28 0.63 2.12; H6 3.11 -0.11 2.11; C7 2.84 2.06 2.04; H8 3.65 2.19 2.78; H9 2.04 2.77 2.34; Cl10 -3.10 -0.19 2.08; Al(s) 0.21 -2.09 0.16; Al(s) -0.56 1.84 0.07; Al(s) 1.86 0.25 0.04; Al(s) -2.17 -0.54 0.00; Al(s) 3.40 2.60 0.16; Al(s) -4.54 0.97 -0.07"}}, "run_times": ["a search for a fragment's poses with the learned potential PET-MAD (94 atoms): 697 s on 16 vCPUs (AMD EPYC).", "a search for a step's saddles with the learned potential PET-MAD (94 atoms): 1,200 s on 16 vCPUs (Intel Xeon).", "rev-vdW-DF2 search for a saddle and its ends in our DFT code, with the learned potential PET-MAD choosing the steps (94 atoms): 812 s on 16 vCPUs (Intel Xeon).", "rev-vdW-DF2 relaxation of a slab in our DFT code (84 atoms): 53 s on 16 vCPUs (Intel Xeon).", "rev-vdW-DF2 single point on a slab in our DFT code, with a search for lower electronic states, 3 runs (84 to 94 atoms): 25 to 674 s each on 16 vCPUs (AMD EPYC, Intel Xeon).", "r²SCAN+rVV10 single point on a slab in our DFT code, with a search for lower electronic states, 2 runs (84 to 94 atoms): 141 to 214 s each on 16 vCPUs (Intel Xeon).", "optB88-vdW single point on a slab in our DFT code, with a search for lower electronic states, 2 runs (84 to 94 atoms): 37 to 108 s each on 16 vCPUs (AMD EPYC, Intel Xeon).", "RPBE single point on a slab in our DFT code, with a search for lower electronic states, 2 runs (84 to 94 atoms): 55 to 58 s each on 16 vCPUs (Intel Xeon).", "searches for saddles and their ends with a learned potential, and not DFT (94 atoms): 28 s on one shared H100.", "rev-vdW-DF2 force constants of an adsorbate by finite differences in our DFT code, 2 runs (94 atoms): 359 to 1,334 s each on 16 vCPUs (AMD EPYC, Intel Xeon)."]}